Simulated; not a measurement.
{"material": "amorphous Ta₀.₆Si₀.₄O₂.₃ on Si", "family": "amorphous insulators on silicon, germanium and other cubic channels", "design": {"channel": "Si", "host": "Ta", "guest": "Si", "share": 0.4, "nitrogen": 0}, "what": "one cell of amorphous Ta₀.₆Si₀.₄O₂.₃", "formula": "Ta18O69Si12", "method": "Quenched from the melt with the learned potential PET-MAD, which also gave the vibrations, and relaxed with its cell in r²SCAN (our DFT code). The gap with vibrations is from one snapshot, so its difference from the gap at rest is noisy. A gap is at Γ. It passes over one filled level for every 20 anions, and up to as many empty ones that are spread over fewer than ten atoms. The optical permittivity is from r²SCAN in VASP.", "check_against_measurements": {"summary": "This method failed its check, against internal photoemission from one group on 12 channels and photoemission from seven groups on silicon. Between channels, a change in the insulator's conduction edge over the channel's valence edge was 0.68 eV off (root mean square), where 0.5 was allowed and predicting no change gives 0.70. A change of insulator was 0.69 eV off for electrons, against 0.64, and 0.87 for holes, against 0.92. Without silica, both were about twice as far off as predicting no change. Against internal photoemission, the conduction edges of insulators other than silica lay 0.5 eV too low on silicon, on average, and 0.5 eV too high on germanium. Barriers for holes were 0.7 eV too high on average, and Al₂O₃'s and HfO₂'s on silicon 0.9 to 2.3 eV too high. Nine of the alloy channels weren't compared, SiGe among them. The channel's gap, which the barrier for electrons subtracts, is unchecked, as are the density, the permittivity and the bonds.", "properties": {}}, "caveats": ["By our own rule, a cell is partly crystallised if its cations' strongest Bragg peak is over half a perfect crystal's. Glassy ones have 0.15 to 0.4 of it, and some lie between.", "The hybrid's gaps of these glasses can miss those of real films by about 2 eV either way. Silica's is 9.9 eV against a measured 8.9 (Afanas'ev and Stesmans, 2000)."], "quench_ps": 13.8, "partly_crystallised": false, "density_g_cm3": 5.148, "optical_permittivity_zz": 3.117, "gap_ev": {"r2scan": 4.357, "hse06": 5.474, "dielectric_dependent_pbe0": 6.931, "dielectric_dependent_pbe0_with_vibrations": 6.562}, "cations": {"Si": {"anions_around": 4.0, "median_bond_angstrom": 1.625}, "Ta": {"anions_around": 5.444, "median_bond_angstrom": 1.931}}, "largest_force_left_ev_angstrom": 0.054, "structure_from_learned_potential": {"lattice_angstrom": [[11.44, 0.0, 0.0], [0.0, 11.44, 0.0], [0.0, 0.0, 11.44]], "sites_fractional": [["O", 0.6389, 0.9303, 0.0274], ["Si", 0.3231, 0.7766, 0.0031], ["Ta", 0.4046, 0.948, 0.6433], ["O", 0.963, 0.6126, 0.0391], ["O", 0.348, 0.4842, 0.3067], ["O", 0.3583, 0.3014, 0.666], ["O", 0.9513, 0.4127, 0.9256], ["Si", 0.4763, 0.2358, 0.6145], ["O", 0.8641, 0.0369, 0.8779], ["O", 0.3656, 0.7003, 0.4079], ["Ta", 0.0146, 0.0129, 0.4428], ["O", 0.839, 0.1788, 0.0632], ["O", 0.7712, 0.402, 0.0725], ["O", 0.2742, 0.0379, 0.6981], ["O", 0.9582, 0.1789, 0.5021], ["Ta", 0.8963, 0.7648, 0.0659], ["O", 0.0772, 0.1111, 0.0637], ["O", 0.2476, 0.4973, 0.7723], ["Ta", 0.783, 0.1644, 0.4701], ["O", 0.243, 0.3191, 0.1838], ["O", 0.2736, 0.0925, 0.1829], ["Ta", 0.5863, 0.8088, 0.14], ["O", 0.9533, 0.7515, 0.2253], ["O", 0.0916, 0.1147, 0.3313], ["Ta", 0.7363, 0.058, 0.9947], ["O", 0.4525, 0.8791, 0.7804], ["O", 0.852, 0.9893, 0.4398], ["O", 0.7981, 0.2853, 0.7903], ["Ta", 0.9973, 0.9986, 0.9653], ["O", 0.9653, 0.4024, 0.4567], ["Si", 0.8461, 0.6785, 0.5282], ["O", 0.6471, 0.0762, 0.4333], ["O", 0.483, 0.696, 0.2114], ["O", 0.3444, 0.5258, 0.1026], ["O", 0.0766, 0.9925, 0.5917], ["O", 0.5922, 0.2657, 0.6878], ["O", 0.1591, 0.4921, 0.9877], ["Ta", 0.4937, 0.7119, 0.8243], ["O", 0.7308, 0.7353, 0.1107], ["O", 0.5339, 0.888, 0.5334], ["O", 0.272, 0.7455, 0.129], ["Ta", 0.8446, 0.2989, 0.1826], ["Si", 0.03, 0.5289, 0.9481], ["O", 0.161, 0.6471, 0.6232], ["O", 0.6227, 0.1645, 0.0781], ["Ta", 0.6652, 0.9103, 0.4429], ["Si", 0.1262, 0.5489, 0.7196], ["O", 0.6389, 0.8661, 0.2917], ["Ta", 0.1341, 0.1941, 0.1932], ["O", 0.4219, 0.134, 0.9711], ["O", 0.6576, 0.1131, 0.8522], ["Ta", 0.063, 0.3114, 0.5575], ["O", 0.808, 0.4268, 0.293], ["O", 0.7601, 0.1217, 0.634], ["Ta", 0.5167, 0.2704, 0.012], ["O", 0.0432, 0.5977, 0.8225], ["O", 0.8059, 0.1922, 0.3029], ["O", 0.4712, 0.0964, 0.6039], ["O", 0.0598, 0.4369, 0.6619], ["O", 0.7563, 0.7824, 0.4953], ["Ta", 0.3259, 0.6458, 0.2563], ["Si", 0.7019, 0.1911, 0.7421], ["O", 0.9665, 0.6918, 0.4532], ["Ta", 0.3164, 0.5012, 0.9229], ["O", 0.1588, 0.6658, 0.3126], ["Si", 0.1367, 0.0641, 0.7031], ["O", 0.8621, 0.9452, 0.0731], ["Ta", 0.3152, 0.672, 0.5623], ["Si", 0.3372, 0.367, 0.5381], ["O", 0.0893, 0.0205, 0.8276], ["Si", 0.3527, 0.409, 0.1869], ["Si", 0.039, 0.7378, 0.3375], ["Ta", 0.3668, 0.022, 0.0743], ["O", 0.0692, 0.8751, 0.3743], ["O", 0.3339, 0.5058, 0.5411], ["O", 0.7709, 0.5463, 0.8342], ["O", 0.4644, 0.9389, 0.1668], ["Si", 0.7888, 0.6834, 0.7958], ["O", 0.7906, 0.5532, 0.4932], ["O", 0.8447, 0.7573, 0.8995], ["Ta", 0.7848, 0.4023, 0.9067], ["O", 0.374, 0.3529, 0.9438], ["O", 0.4556, 0.3028, 0.4852], ["O", 0.1047, 0.1996, 0.6764], ["O", 0.8564, 0.6871, 0.6705], ["Si", 0.8281, 0.4326, 0.431], ["O", 0.4724, 0.3385, 0.1577], ["O", 0.4351, 0.6743, 0.6727], ["O", 0.0078, 0.3052, 0.1903], ["O", 0.3003, 0.8423, 0.574], ["O", 0.4759, 0.5598, 0.8794], ["O", 0.7549, 0.3253, 0.4929], ["O", 0.4716, 0.7735, 0.9951], ["O", 0.651, 0.7261, 0.7865], ["O", 0.2867, 0.9134, 0.9815], ["O", 0.6168, 0.3558, 0.9185], ["O", 0.2094, 0.3223, 0.485], ["O", 0.2991, 0.691, 0.8955], ["O", 0.0382, 0.8449, 0.9994]]}, "structure_after_r2scan": {"lattice_angstrom": [[11.39, -0.031, 0.297], [-0.031, 11.597, 0.118], [0.297, 0.118, 11.481]], "sites_fractional": [["O", 0.6322, 0.9328, 0.0247], ["Si", 0.3371, 0.7888, 0.0072], ["Ta", 0.4078, 0.9436, 0.6423], ["O", 0.9477, 0.6096, 0.0369], ["O", 0.3408, 0.4832, 0.3074], ["O", 0.3571, 0.2957, 0.6744], ["O", 0.9488, 0.4087, 0.9321], ["Si", 0.4791, 0.2313, 0.6257], ["O", 0.8684, 0.0543, 0.8855], ["O", 0.3549, 0.6955, 0.4086], ["Ta", 0.0198, 0.0109, 0.4315], ["O", 0.7899, 0.1833, 0.0818], ["O", 0.7639, 0.4079, 0.0811], ["O", 0.2713, 0.0346, 0.68], ["O", 0.9673, 0.1759, 0.4912], ["Ta", 0.8934, 0.7628, 0.065], ["O", 0.0796, 0.102, 0.0498], ["O", 0.2516, 0.5121, 0.7763], ["Ta", 0.7909, 0.164, 0.4777], ["O", 0.2275, 0.3272, 0.1877], ["O", 0.2894, 0.111, 0.152], ["Ta", 0.5794, 0.8096, 0.1444], ["O", 0.9494, 0.7503, 0.2219], ["O", 0.0985, 0.1103, 0.3129], ["Ta", 0.7342, 0.0587, 0.9961], ["O", 0.4548, 0.876, 0.7774], ["O", 0.8569, 0.9884, 0.4372], ["O", 0.7976, 0.3005, 0.7909], ["Ta", 0.0017, 0.9922, 0.9601], ["O", 0.973, 0.404, 0.4711], ["Si", 0.8427, 0.6778, 0.5292], ["O", 0.6568, 0.0727, 0.4473], ["O", 0.4835, 0.6914, 0.2155], ["O", 0.3338, 0.5309, 0.1054], ["O", 0.0783, 0.986, 0.5776], ["O", 0.591, 0.2691, 0.6967], ["O", 0.1508, 0.5032, 0.991], ["Ta", 0.4966, 0.7114, 0.8208], ["O", 0.7287, 0.7391, 0.1095], ["O", 0.5304, 0.8879, 0.5249], ["O", 0.2793, 0.7509, 0.1317], ["Ta", 0.8394, 0.306, 0.1882], ["Si", 0.0217, 0.5277, 0.949], ["O", 0.1606, 0.6367, 0.6168], ["O", 0.5541, 0.1374, 0.0838], ["Ta", 0.6703, 0.9092, 0.4384], ["Si", 0.1275, 0.5427, 0.7197], ["O", 0.6452, 0.8717, 0.2884], ["Ta", 0.1387, 0.1895, 0.1739], ["O", 0.4093, 0.147, 0.9326], ["O", 0.66, 0.1257, 0.8619], ["Ta", 0.0697, 0.306, 0.5615], ["O", 0.8279, 0.4288, 0.3015], ["O", 0.7669, 0.132, 0.6438], ["Ta", 0.4932, 0.2721, 0.9985], ["O", 0.0362, 0.5901, 0.819], ["O", 0.8039, 0.2002, 0.3113], ["O", 0.4818, 0.0935, 0.6202], ["O", 0.0763, 0.4227, 0.6708], ["O", 0.7513, 0.7785, 0.4965], ["Ta", 0.3195, 0.6443, 0.2561], ["Si", 0.7045, 0.2041, 0.7487], ["O", 0.9634, 0.6947, 0.4498], ["Ta", 0.3122, 0.5158, 0.9272], ["O", 0.1518, 0.6636, 0.3058], ["Si", 0.1326, 0.0517, 0.6898], ["O", 0.8583, 0.9439, 0.0666], ["Ta", 0.3215, 0.6648, 0.5667], ["Si", 0.346, 0.3621, 0.5457], ["O", 0.0835, 0.9969, 0.812], ["Si", 0.3415, 0.4118, 0.1877], ["Si", 0.0347, 0.7396, 0.3303], ["Ta", 0.4071, 0.0376, 0.0654], ["O", 0.069, 0.8747, 0.3602], ["O", 0.3462, 0.4992, 0.5465], ["O", 0.7743, 0.5542, 0.8469], ["O", 0.4581, 0.9273, 0.1746], ["Si", 0.794, 0.6884, 0.7991], ["O", 0.793, 0.5506, 0.4997], ["O", 0.8527, 0.7644, 0.8946], ["Ta", 0.7815, 0.4086, 0.9143], ["O", 0.3605, 0.3646, 0.9467], ["O", 0.4657, 0.2964, 0.4948], ["O", 0.0951, 0.1858, 0.6739], ["O", 0.858, 0.6866, 0.6691], ["Si", 0.8372, 0.4318, 0.4411], ["O", 0.4569, 0.3391, 0.1489], ["O", 0.4454, 0.6701, 0.6724], ["O", 0.0007, 0.2881, 0.1669], ["O", 0.305, 0.83, 0.5868], ["O", 0.4765, 0.5609, 0.8803], ["O", 0.7612, 0.3233, 0.5003], ["O", 0.4838, 0.7687, 0.9957], ["O", 0.6574, 0.7301, 0.788], ["O", 0.3188, 0.9254, 0.9838], ["O", 0.616, 0.3543, 0.9257], ["O", 0.2203, 0.3176, 0.4911], ["O", 0.3077, 0.7023, 0.9025], ["O", 0.0412, 0.842, 0.0036]]}, "run_times": ["r²SCAN and HSE06 on the channel's crystal in our DFT code (8 atoms): 26 s on 16 vCPUs (Intel Xeon).", "melt, quench and vibrations of the glass with PET-MAD, 6 runs (99 atoms): 1,942 to 2,043 s each on 4 vCPUs (AMD EPYC).", "r²SCAN relaxation of the glass in our DFT code, 6 runs (99 atoms): 217 to 488 s each on 16 vCPUs (AMD EPYC, Intel Xeon).", "levels of the glass in our DFT code, once with HSE06 and twice with dielectric-dependent PBE0, 6 runs (99 atoms): 219 to 528 s each on 16 vCPUs (AMD EPYC, Intel Xeon).", "melt and quench of the insulator on the channel with PET-MAD, 10 runs (213 atoms): 507 to 1,088 s each on 16 vCPUs (AMD EPYC, Intel Xeon).", "r²SCAN relaxation of the stack in our DFT code, 10 runs (213 atoms): 96 to 219 s each on 16 vCPUs (AMD EPYC, Intel Xeon)."]}